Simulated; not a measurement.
{"formula": "AgInSnSe3", "space_group": "Cmcm", "property": "phonon spectrum", "method": {"name": "harmonic phonons by finite displacements in r²SCAN+rVV10", "program": "Our DFT code for the forces and phonopy 4.13 for the interpolation, with our own scripts for the force constants and sums", "known_error": "In our tests of r²SCAN, 11 of 136 crystals with a measured structure had an imaginary mode, and in 7 crystals whose lowest mode was at 20i to 73i cm⁻¹, VASP's lay within 9 cm⁻¹ of it."}, "notes": ["The force constants are from frozen waves at 6 distinct wavevectors, on a superlattice that is at least 7 Å across.", "The LO–TO splitting is from Born charges and ε∞ found by perturbation theory in our DFT code with r²SCAN.", "The optical frequencies at Γ are without the shift of the longitudinal modes.", "The zone's boundary is listed only where a wave doubles the cell.", "The dispersion's lines are in the reciprocal axes of the conventional cell, and run from Γ up to the wave that doubles the primitive cell. A point with * is interpolated, which is least sure for the lowest branches, and can make a real mode imaginary. At ζ = 0 the longitudinal modes have their shift for that direction. On a superlattice under 10 Å across, a low mode with * can be off by half or more, as one was in our test of HfVGe. A mode with * that lies below the lowest calculated one may be the interpolation's own error.", "A negative frequency is an imaginary one.", "Wavevectors q are in the reciprocal axes of the conventional cell. After ≡ comes the shortest equivalent one.", "The values leave out spin–orbit coupling.", "The remaining notes are on the crystal's structure and ground state.", "r²SCAN+rVV10 puts Cu's and Ag's filled d levels too high, so such a compound's gap is typically 0.6 to 1.1 eV too narrow, and can close."], "caution": "Some of these results are doubtful; see the notes after them.", "values": {"has_imaginary_modes": true, "most_imaginary_frequency_cm-1": -22, "most_imaginary_at": "Γ", "highest_frequency_cm-1": 221, "optical_frequencies_at_gamma_cm-1": [-22, 36, 40, 41, 44, 48, 59, 60, 60, 62, 77, 82, 83, 86, 106, 108, 124, 135, 137, 146, 152, 155, 158, 162, 168, 168, 174, 183, 183, 188, 192, 207, 210], "highest_longitudinal_frequency_at_gamma_cm-1": 221, "frequencies_at_zone_boundary_cm-1": {"q = (1, 0, 0) ≡ (0, 1, 0)": [-3, 27, 30, 30, 36, 40, 41, 41, 44, 55, 56, 61, 69, 70, 80, 80, 82, 89, 92, 129, 137, 139, 144, 147, 162, 162, 164, 164, 165, 175, 187, 193, 194, 205, 206, 212], "q = (1/2, 1/2, 0)": [18, 29, 30, 31, 54, 59, 59, 59, 63, 64, 70, 76, 76, 81, 88, 105, 111, 117, 121, 126, 138, 143, 153, 158, 158, 162, 165, 165, 172, 177, 179, 179, 188, 197, 203, 206], "q = (1, 0, 1/2) ≡ (0, 1, 1/2)": [19, 19, 31, 31, 36, 36, 43, 43, 58, 58, 59, 59, 74, 74, 86, 86, 90, 90, 106, 106, 127, 127, 138, 138, 151, 151, 163, 163, 183, 183, 189, 189, 202, 202, 212, 212], "q = (1/2, 1/2, 1/2)": [22, 22, 30, 30, 57, 57, 60, 60, 70, 70, 76, 76, 83, 83, 101, 101, 110, 110, 118, 118, 141, 141, 149, 149, 161, 161, 164, 164, 170, 170, 180, 180, 194, 194, 209, 209], "q = (0, 0, 1/2)": [23, 23, 25, 25, 39, 39, 40, 40, 61, 61, 62, 62, 71, 71, 88, 88, 103, 103, 107, 107, 136, 136, 149, 149, 156, 156, 165, 165, 181, 181, 185, 185, 189, 189, 218, 218]}, "dispersion_cm-1": {"(ζ, 0, 0)": {"ζ = 0": [-22, 0, 0, 0, 36, 40, 41, 44, 48, 59, 60, 60, 64, 77, 82, 83, 86, 106, 108, 124, 137, 146, 147, 152, 155, 162, 168, 168, 174, 183, 183, 188, 188, 192, 207, 210], "ζ = 1/2*": [18, 29, 30, 32, 54, 59, 59, 60, 63, 63, 69, 76, 76, 81, 88, 106, 111, 118, 122, 125, 137, 144, 152, 157, 160, 162, 163, 167, 172, 175, 180, 181, 188, 197, 203, 206], "ζ = 5/6*": [-31, -5, 25, 35, 35, 45, 47, 49, 62, 62, 63, 68, 72, 76, 79, 84, 88, 112, 116, 129, 139, 140, 141, 150, 164, 164, 166, 168, 174, 178, 181, 183, 185, 190, 205, 210], "ζ = 1": [-3, 27, 30, 30, 36, 40, 41, 41, 44, 55, 56, 61, 69, 70, 80, 80, 82, 89, 92, 129, 137, 139, 144, 147, 162, 162, 164, 164, 165, 175, 187, 193, 194, 205, 206, 212]}, "(0, ζ, 0)": {"ζ = 0": [-22, 0, 0, 0, 36, 39, 41, 44, 48, 59, 60, 62, 63, 77, 82, 83, 86, 106, 108, 126, 135, 137, 146, 152, 155, 158, 162, 168, 174, 181, 183, 183, 190, 204, 207, 210], "ζ = 1/2*": [-14, 18, 19, 24, 37, 39, 40, 41, 44, 57, 59, 62, 65, 77, 79, 81, 89, 95, 99, 128, 136, 138, 145, 149, 159, 161, 162, 166, 170, 175, 187, 189, 193, 204, 206, 211], "ζ = 1": [-3, 27, 30, 30, 36, 40, 41, 41, 44, 55, 56, 61, 69, 70, 80, 80, 82, 89, 92, 129, 137, 139, 144, 147, 162, 162, 164, 164, 165, 175, 187, 193, 194, 205, 206, 212]}, "(0, 0, ζ)": {"ζ = 0": [0, 0, 0, 28, 36, 39, 41, 44, 48, 59, 60, 61, 63, 77, 82, 86, 106, 108, 109, 124, 135, 137, 146, 152, 155, 158, 168, 168, 174, 182, 183, 187, 188, 192, 210, 221], "ζ = 1/4*": [11, 14, 28, 33, 34, 40, 41, 42, 42, 59, 62, 66, 67, 75, 85, 86, 104, 106, 108, 116, 135, 137, 146, 153, 155, 157, 162, 170, 175, 183, 185, 187, 187, 191, 213, 220], "ζ = 1/2": [23, 23, 25, 25, 39, 39, 40, 40, 61, 61, 62, 62, 71, 71, 88, 88, 103, 103, 107, 107, 136, 136, 149, 149, 156, 156, 165, 165, 181, 181, 185, 185, 189, 189, 218, 218]}}, "density_of_states": {"bin_width_cm-1": 20, "percent_of_modes": [2, 8, 11, 12, 9, 6, 8, 11, 15, 9, 6], "percent_imaginary": 2.6}, "mean_frequency_cm-1": null, "zero_point_energy_meV_per_atom": null, "vibrational_entropy_J_per_K_mol_atoms": null, "isochoric_heat_capacity_J_per_K_mol_atoms": null}, "structure": {"cell": {"a": 3.923, "b": 13.795, "c": 10.978}, "sites": [["Ag", "4c", 0, 0.343, 0.25], ["In", "4a", 0, 0, 0], ["Sn", "4c", 0, 0.6805, 0.25], ["Se", "4c", 0, 0.0409, 0.25], ["Se", "8f", 0, 0.3643, 0.0191]], "relaxed_in": "r²SCAN+rVV10", "starting_structure": "a calculated one from the Open Quantum Materials Database"}, "ground_state": {"method": "r²SCAN+rVV10", "program": "our DFT code", "energy_above_hull_meV_per_atom": 44, "magnetic_order": "none"}, "notes_on_the_results": {"notes": ["There are imaginary modes at 2 of the 6 wavevectors that were calculated. The lowest calculated mode is 22i cm⁻¹ at Γ. It has 42% of its kinetic energy on Sn, 29% on In and 26% on Se. Sn moves furthest. So the crystal would probably distort at 0 K, unless zero-point motion prevents it. Heat can make such a structure stable, which harmonic phonons can't show.", "The sums over the modes don't count as values, since they need every mode to be real. With every imaginary mode, which is 2.6% of all, taken as a real one of the same size, the sums over the zone give a mean frequency of 113 cm⁻¹, a zero-point energy of 21.0 meV per atom, and at 298 K an entropy of 45.5 and a heat capacity of 24.2 J/(K·mol of atoms)."]}, "run_times": {"this_property": ["Our DFT code, r²SCAN+rVV10 single point, 55 runs: from 14 s (12 atoms, 192 k-points) to 2.4 min (24 atoms, 96 k-points) on 16 vCPUs, summing to 44 min.", "Our DFT code, r²SCAN DFPT permittivity and Born charges with their ground state (12 atoms, 96 k-points, 648-point k-mesh for the density and further k-points of its own for the field's response): 7.6 min on 16 vCPUs (Intel Xeon).", "phonopy, phonon spectrum and thermal properties from given force constants (12 atoms): 3 s on 4 vCPUs (AMD EPYC).", "phonopy, phonon density of states from given force constants (12 atoms): 2 s on 4 vCPUs (AMD EPYC).", "phonopy, phonon dispersion from given force constants (12 atoms): 2 s on 4 vCPUs (AMD EPYC).", "Together these used 14 vCPU-hours."]}}